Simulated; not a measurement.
{"formula": "ZnF2", "space_group": "P4_2/mnm", "property": "the electronic and static permittivities, Born charges and optical vibrations at Γ", "method": {"name": "the dielectric response, starting from the crystal as relaxed in PBE0", "program": "our DFT code", "run_in": "PBE0", "as_run": ["Our DFT code calculated the response to a field and the vibrations at Γ by perturbation theory in PBE0, for the relaxed crystal."], "by_quantity": ["birefringence: PBE0, of the electrons alone, at long wavelengths; in size", "refractive index: PBE0, of the electrons alone, at long wavelengths"], "in_general": "Perturbation theory gives the electronic permittivity and, except in most magnets, the Born charges. Where it can't take the ground state's functional, another stands in. Harmonic vibrations give the ions' part. Against measurements, r²SCAN's electronic permittivity was typically 5% off (HSE06's 2%), at worst 31% high or 66% low, and the top frequency 3%. Across 120 crystals, r²SCAN's static permittivity was typically 4% off below 20, and 21% above. Our DFT code gives the electrons' response and force constants. A repeat uses VASP. Our own scripts take slopes where runs give only forces or Berry phases, impose symmetry and sum rules, find the modes, and apply Gonze and Lee's formulas."}, "notes": ["Our DFT code calculated the response to a field and the vibrations at Γ by perturbation theory in PBE0, for the relaxed crystal."], "structure": {"cell": {"a": 4.736, "c": 3.141}, "sites": [["Zn", "2a", 0, 0, 0], ["F", "4f", 0.304, 0.304, 0]], "relaxed_in": "PBE0", "starting_structure": "a measured one from the Crystallography Open Database"}, "values": {"electronic_permittivity": 2.29, "static_permittivity": 7.6, "refractive_index": 1.515, "birefringence": 0.032, "lowest_optical_vibration_at_Γ_in_cm⁻¹": 76, "highest_vibration_at_Γ_without_the_longitudinal_shift_in_cm⁻¹": 513, "highest_vibration_at_Γ_with_the_longitudinal_shift_in_cm⁻¹": 513}, "notes_on_the_results": {"notes": ["Electronic permittivity ε∞, with the ions held: 2.26 in the plane of a and b and 2.36 along c, with a mean of 2.29. Well below the gap and above the vibrations, the mean gives a refractive index of 1.515, and the birefringence is 0.032, with the higher index for a field along c.", "Born charges in e, as means over directions: Zn +2.30, F −1.15 (principal values −1.52, −1.21 and −0.72).", "Static permittivity, with the ions free and the cell held: 8.22 in the plane of a and b and 6.50 along c, with a mean of 7.65. Of the 5.35 that the ions add to the mean, 2.98 comes from the vibration at 172 cm⁻¹ (kinetic energy 72% F and 28% Zn), 1.38 from that at 288 cm⁻¹ (63% F and 37% Zn) and 0.84 from that at 369 cm⁻¹ (89% F and 11% Zn). The polar vibrations' mean frequency, weighted by what each adds and taken over inverse squares, is 206 cm⁻¹.", "Optical vibrations at Γ, without the longitudinal shift, in cm⁻¹: 76, 121, 172* (×2), 240* (×2), 240 (×2), 257, 288*, 332, 350, 369* (×2), 513. Those marked * are infrared-active. The lowest one's kinetic energy is 100% F, and the highest one's 100% F. With the field that a long polar wave brings, the polar vibrations reach 495 cm⁻¹ at most, so the highest frequency is still the 513 of one that isn't polar."]}, "run_times": {"this_calculation": ["Our DFT code, PBE0 DFPT Γ-point phonons with their ground state (6 atoms, 128 k-points): 63 s on 16 vCPUs (AMD EPYC).", "Our DFT code, PBE0 single point (6 atoms, 45 k-points): 5 s on 16 vCPUs (Intel Xeon).", "Our DFT code, PBE0 DFPT permittivity and Born charges with their ground state (6 atoms, 45 k-points): 29 s on 16 vCPUs (AMD EPYC).", "Together these used 26 vCPU-minutes."]}}